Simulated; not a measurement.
{"formula": "BAs", "space_group": "F-43m", "property": "the optical frequencies, with the atoms that move in each", "method": {"name": "lattice dynamics at Γ, starting from the crystal as relaxed in vdW-DF2", "program": "VASP 6.6.1", "run_in": "vdW-DF2", "as_run": ["VASP calculated the vibrations at Γ from displacements in vdW-DF2, for the relaxed crystal."], "in_general": "The harmonic frequencies at the zone centre of the primitive cell are calculated in the ground state's own method and magnetic order, for a metal or an insulator. They leave out the longitudinal shift, anharmonicity and the rest of the zone, so they can't show that a crystal is stable. Against 15 or more crystals' measurements, r²SCAN's and HSE06's highest frequency was typically 2 or 3% off, more if soft. Our DFT code gives the force constants, or VASP the forces on displaced atoms, from which our own scripts take them. The scripts impose the crystal's symmetry and the acoustic sum rule, and find the modes."}, "notes": ["VASP calculated the vibrations at Γ from displacements in vdW-DF2, for the relaxed crystal."], "values": {"lowest_optical_vibration_at_Γ_in_cm⁻¹": 644, "highest_vibration_at_Γ_without_the_longitudinal_shift_in_cm⁻¹": 644}, "structure": {"cell": {"a": 4.905}, "sites": [["B", "4a", 0, 0, 0], ["As", "4c", 0.25, 0.25, 0.25]], "relaxed_in": "vdW-DF2", "starting_structure": "a measured one from the Crystallography Open Database"}, "notes_on_the_results": {"notes": ["Optical vibrations at Γ in cm⁻¹: 644 (×3). Its kinetic energy is 87% B and 13% As. In a polar crystal these are the transverse frequencies.", "Each element's frequency in cm⁻¹, if one of its atoms moved in every primitive cell, all in step, with the other atoms held, as a root mean square over sites and directions: B 602 and As 229. That leaves out the forces between an atom and its own copies, the nearest 3.5 Å away, so an atom that moved alone could be far faster. The root mean square of all the frequencies at Γ, with the three acoustic ones as zero, is 455 cm⁻¹."]}, "run_times": {"this_calculation": ["VASP, vdW-DF2 forces in one displaced cell for Γ phonons, 2 runs (2 atoms, 7×7×7 k-mesh): 16 to 18 s each on 16 vCPUs (Intel Xeon)."]}}